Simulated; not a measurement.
{"formula": "GaPuCl5", "space_group": "C2/c", "property": "relaxed structure and formation energy", "method": {"name": "r²SCAN+rVV10", "program": "dft", "known_error": "On compounds of Pa to Cm in our tests, with or without rVV10, it missed over 50 measured formation enthalpies by 0.07 to 0.08 eV per atom and 147 volumes by 2.2% on average."}, "notes": ["DFT took every step of the relaxation. No distortion of lower symmetry was looked for, except any that an order of spins or orbitals brings, so the crystal may be unstable against one.", "The values with spin–orbit coupling rest on a further run, with no atom moved and the spins started along c. All the others leave it out. With Pa to Cm we haven't tested the coupling's effect on the formation energy against measurement, and it can differ much between functionals and between programs.", "The hull is built from a list of measured and predicted phases of these elements, in the same method. Most of those were relaxed by a learned potential and then loosely by DFT, which in a few left the potential's cell as it was.", "In our tests the cohesive energies of Th to Cm missed by up to 1 eV per atom.", "The density takes Pu's mass number as 244.", "A label such as Cl1 counts that element's sites, in the structure's order.", "Our list of phases has no other structure of this formula, so none was compared.", "A partly filled 5f shell has several states in r²SCAN, and a calculation can end in one that is up to 0.1 eV per atom above the lowest, with another gap and another ranking of the magnetic orders.", "The moments on plutonium are the spins alone, without the orbital moment, which opposes the spin and is usually as large or larger. The real moments on plutonium, and their order, may be quite different, or they may vanish. With five 5f electrons plutonium's real moment is about 1 μB at most, and with six it is zero, so a larger spin here doesn't mean a larger real moment.", "Plutonium has no stable isotope, so this crystal is radioactive.", "Its gap is called direct or indirect in the zone of the magnetic cell, which is twice as large as the crystal's primitive cell and folds its bands. r²SCAN puts the filled 5f levels of plutonium too high and the empty ones too low, so the real gap may be much wider than r²SCAN's, as it was by 1.5 to 2 eV in our tests of three dioxides.", "Its two gaps alone don't show whether spin–orbit coupling has inverted the bands.", "With spin–orbit coupling a gap in r²SCAN+rVV10 is usually too narrow, unless the bands are inverted, so it needn't be nearer the real one than the gap without.", "r²SCAN+rVV10 can choose the wrong magnetic order, or give one to a crystal that really has none."], "caution": "Some of these results are doubtful; see the notes after them.", "values": {"formation_energy_eV_per_atom": -1.731, "energy_above_hull_meV_per_atom": 245, "cohesive_energy_eV_per_atom": 3.63, "band_gap_eV": 0.54, "gap_is_direct": true, "least_direct_gap_eV": 0.54, "density_g_per_cm3": 3.85, "volume_Å3_per_atom": 30.28, "magnetic_order": "antiferromagnetic", "kind_of_order_is_decided_in_this_method": false, "net_moment_μB_per_formula_unit": 0.0, "formation_energy_with_spin_orbit_eV_per_atom": -1.707, "band_gap_with_spin_orbit_eV": 0.33, "dimensions_of_bonding": 3, "is_polar": false, "nearest_neighbours_Å": {"Ga–Cl": 2.33, "Pu–Cl": 2.7}, "neighbours": {"Ga": "4 Cl (2 at 2.33 and 2 at 2.42 Å) [GaCl₄, with angles of 98, 105, 106 and 141°]", "Pu": "6 Cl (2 at 2.70, 2 at 2.72 and 2 at 2.77 Å) [PuCl₆ octahedron, angles 86 to 94°]", "Cl1": "2 Pu at 2.72 Å (144° apart)", "Cl2": "1 Ga at 2.33 Å and 1 Pu at 2.77 Å", "Cl3": "1 Ga at 2.42 Å and 1 Pu at 2.70 Å"}, "lowest_mixture_of_other_formulas": [{"formula": "PuCl3", "space_group": "P6_3/m", "share_of_atoms": 0.571, "formation_energy_eV_per_atom": -2.514, "structure_is_from": "the Materials Project"}, {"formula": "GaCl2", "space_group": "C2/m", "share_of_atoms": 0.429, "formation_energy_eV_per_atom": -1.258, "structure_is_by_analogy": true}], "energy_above_that_mixture_meV_per_atom": 245, "lower_form_from_a_second_start": {"space_group": "C2", "cell": {"a": 10.113, "b": 8.798, "c": 17.346, "beta": 101.83}, "sites": [["Ga", "2a", 0, 0, 0], ["Ga", "2b", 0, 0.0444, 0.5], ["Ga", "4c", 0.0361, 0.8637, 0.7588], ["Pu", "4c", 0.087, 0.4694, 0.3628], ["Pu", "4c", 0.0927, 0.442, 0.863], ["Cl", "2a", 0, 0.4582, 0], ["Cl", "2b", 0, 0.5123, 0.5], ["Cl", "4c", 0.0374, 0.2401, 0.738], ["Cl", "4c", 0.1095, 0.1172, 0.9228], ["Cl", "4c", 0.1281, 0.8987, 0.5894], ["Cl", "4c", 0.1348, 0.8487, 0.0837], ["Cl", "4c", 0.1396, 0.1646, 0.4426], ["Cl", "4c", 0.1515, 0.5823, 0.7198], ["Cl", "4c", 0.1579, 0.5202, 0.2149], ["Cl", "4c", 0.1708, 0.7545, 0.3723], ["Cl", "4c", 0.1897, 0.7183, 0.898]]}}, "structure": {"cell": {"a": 11.06, "b": 8.445, "c": 10.349, "beta": 118.71}, "sites": [["Ga", "4e", 0, 0.5245, 0.25], ["Pu", "4a", 0, 0, 0], ["Cl", "4e", 0, 0.0986, 0.25], ["Cl", "8f", 0.0536, 0.307, 0.9484], ["Cl", "8f", 0.2689, 0.0714, 0.6737]], "relaxed_in": "r²SCAN+rVV10", "before_relaxation": {"source": "a guess, made by putting other elements into a known structure and scaling its cell", "space_group": "C2/c", "cell": {"a": 12.427, "b": 8.719, "c": 10.734, "beta": 113.74}, "sites": [["Ga", "4e", 0, 0.4672, 0.25], ["Pu", "4a", 0, 0, 0], ["Cl", "4e", 0, 0.0695, 0.25], ["Cl", "8f", 0.068, 0.2839, 0.9961], ["Cl", "8f", 0.2153, 0.0897, 0.6167]]}}, "notes_on_the_results": {"notes": ["A second start reached a lower form with another magnetic state, so the kind of order isn't decided.", "The crystal's relaxation moved far from the starting structure.", "Through its 4 Cl, Ga shares corners with 4 Pu. Through its 6 Cl, Pu shares corners with 4 Ga and 2 Pu (Pu–Cl–Pu 144°).", "Started from a learned potential's guess instead, DFT relaxes the crystal into another form, with space group C2 and 26.97 Å³ per atom, which is 140 meV per atom lower, and which the energy above the hull doesn't count. That form is ferromagnetic, with moments of up to 4.67 μB within atomic spheres.", "Neighbours in that form: Ga1 and Ga2 have 4 Cl at 2.16 to 2.22 Å [GaCl₄ tetrahedron, angles 102 to 123°]. Ga3 has 6 Cl (3 at 2.88 to 2.92 and 3 at 3.27 to 3.33 Å) [2 more Cl at 3.52 to 3.57 Å]. Pu1 and Pu2 have 7 Cl at 2.64 to 3.03 Å. Cl1 and Cl2 have 2 Pu at 2.73 Å (164 to 174° apart). Cl3 and Cl9 have 2 Pu at 2.70 to 2.84 Å (91 to 92° apart) and 1 Ga at 3.33 Å. Cl4, Cl6 and Cl7 have 1 Ga at 2.16 to 2.22 Å and 1 Pu at 2.84 to 3.03 Å. Cl5 has 2 Ga at 2.21 and 3.27 Å and 1 Pu at 2.90 Å. Cl8 has 2 Pu at 2.73 and 2.94 Å and 1 Ga at 2.88 Å. Cl10 and Cl11 have 1 Pu at 2.64 to 2.65 Å and 1 Ga at 2.89 to 2.92 Å. The shortest Pu–Pu distance is 3.97 Å.", "The other values and the later notes are of the crystal, and not of that form.", "The formation energy is relative to α-Ga, distorted δ-Pu (not its usual form, antiferromagnetic in r²SCAN+rVV10, unlike the real metal) and Cl₂ molecules.", "The GaCl₂ in the mixture lies 30 meV per atom below a measured form, which is in space group Pnna (COD 2107309)."]}, "run_times": {"relaxation_and_ground_state": ["The learned potential PET-OMat, first guess at the structure, which DFT may not use (14 atoms): 8 s on 4 vCPUs (AMD EPYC).", "r²SCAN+rVV10 single point, 2 runs (14 atoms, 18 k-points, spin-polarised): 8.2 to 9.1 min each on 4 vCPUs (Intel Xeon).", "r²SCAN+rVV10 single point, 47 runs (spin-polarised): from 35 s (14 atoms, 48 k-points, light settings) to 21 min (56 atoms, 12 k-points, light settings) on 16 vCPUs, summing to 2.0 h.", "r²SCAN+rVV10 relaxation, with its SCF unconverged, 5 runs (spin-polarised): from 5.2 min (14 atoms, 15 k-points, 4 steps) to 61 min (28 atoms, 30 k-points, 14 steps) on 16 vCPUs, summing to 1.8 h.", "r²SCAN+rVV10 relaxation, 17 runs (spin-polarised): from 80 s (14 atoms, 30 k-points, 2 steps) to 55 min (14 atoms, 45 k-points, 27 steps) on 16 vCPUs (Intel Xeon), summing to 4.9 h.", "r²SCAN+rVV10 relaxation (28 atoms, 24 k-points, spin-polarised, 26 steps): 53 min on 32 vCPUs (AMD EPYC).", "r²SCAN+rVV10 relaxation, unconverged, 2 runs (spin-polarised): 22 min (14 atoms, 48 k-points, 30 steps) and 3.1 h (28 atoms, 30 k-points, 40 steps) on 32 vCPUs.", "r²SCAN+rVV10 single point with band energies, 3 runs (28 atoms, spin-polarised): from 2.5 min (16 k-points, bands at 10 k-points) to 4.6 min (48 k-points, bands at 84 k-points) on 16 vCPUs (Intel Xeon), summing to 10 min.", "r²SCAN+rVV10+SOC single point with band energies, 2 runs (28 atoms, 16 k-points): 38 min (bands at 10 k-points) and 49 min (with a search for the band edges over many further k-points) on 16 vCPUs (Intel Xeon).", "Together these used 306 vCPU-hours."]}}